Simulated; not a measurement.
{"formula": "Au5In", "space_group": "C2/m", "property": "Bader charges", "method": {"name": "r²SCAN, with Bader's analysis of the density", "program": "our DFT code", "known_error": "In our tests on over 100 crystals, our DFT code's and VASP's mean charges of an element differed by 0.01 e in the median, and by about 0.3 e at most, in perchlorates, where our DFT code's match a calculation with all the electrons."}, "notes": ["Sites are numbered by element in the order of the structure's list, and are given only where an element's atoms differ by 0.05 e or more.", "A Bader charge is not an oxidation state: in a salt it's usually smaller, and in an alloy it also counts how the atoms share the space.", "Our own script averages the atoms' charges, and gives any maximum of the density on a bond between two like atoms of a non-metal or metalloid to those atoms.", "Electrons between the atoms, as in an electride, count as an atom's unless the density has a maximum there.", "The values leave out spin–orbit coupling."], "structure": {"cell": {"a": 9.423, "b": 4.134, "c": 5.91, "beta": 109.4}, "sites": [["Au", "2a", 0, 0, 0], ["Au", "4i", 0.3295, 0, 0.669], ["Au", "4i", 0.3379, 0, 0.1674], ["In", "2c", 0, 0, 0.5]], "relaxed_in": "r²SCAN", "starting_structure": "a calculated one from the Alexandria database"}, "values": {"mean_charges_e": {"Au": -0.19, "In": 0.96}, "charges_of_unlike_sites_e": {"Au1": -0.16, "Au2": -0.22, "Au3": -0.18}, "mean_basin_volumes_Å3": {"Au": 18.7, "In": 15.1}}, "ground_state": {"method": "r²SCAN", "program": "our DFT code", "energy_above_hull_meV_per_atom": 5, "magnetic_order": "none"}, "run_times": {"this_property": ["Our DFT code, r²SCAN single point with Bader charges (6 atoms, 972 k-points): 13 s on 16 vCPUs (AMD EPYC)."]}}